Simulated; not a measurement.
{"series": "The Σ39 (752)[-111] symmetric tilt boundary in fcc crystals", "what_changes": "the crystal", "about": "These values are gathered from the members' own records, and the series may have further members that aren't given here. A pair of members is compared in the methods that have both. The methods disagree on it if two put it in opposite orders, each by more than any stated margin, and it's otherwise too close to tell if one is within that margin. Signs are counted likewise. A percentage is null where the mean size is within the margin. Agreement between methods doesn't show that they're right.", "quantities": [{"quantity": "the boundary's energy, in J/m²", "methods_and_checks": ["DFT at 0 K in the DFT code, on the lowest form that a search with potentials found, but for any that was set aside. r²SCAN relaxed it, and PBEsol and RPBE are single points, scaled to their own bulk volumes. The parted faces keep the boundary's repeat, with no larger reconstruction, and may keep part of the boundary. This sort missed its lab check, of clean boundaries in metals. The median of three of our higher-energy boundaries stood for a polycrystal. The energies were measured hot, and ours are at 0 K. Works of separation are unchecked."], "members": [{"member": "Al", "note": "With all its atoms free, the cleaved cell's thin grains or its second boundary changed, and r²SCAN's work of separation was 1.56 J/m². So the half of it around that boundary was held, which can leave the work a few per cent high.", "r²SCAN": 0.665, "PBEsol": 0.552, "RPBE": 0.486}, {"member": "Cu", "r²SCAN": 0.961, "PBEsol": 1.006, "RPBE": 0.781}, {"member": "Ir", "r²SCAN": 1.824, "PBEsol": 1.994, "RPBE": 1.67}, {"member": "Rh", "r²SCAN": 1.557, "PBEsol": 1.747, "RPBE": 1.416}], "agreement": {"margin": 0.02, "all methods": {"on_each_member's_sign": {"agree": 4, "disagree": 0}, "on_each_pair's_order": {"agree": 6, "disagree": 0}}, "PBEsol against r²SCAN": {"on_each_member's_sign": {"agree": 4, "disagree": 0}, "on_each_pair's_order": {"agree": 6, "disagree": 0}, "mean_difference": 0.073, "mean_absolute_difference_as_percent_of_the_mean_size": 10.3, "mean_absolute_difference_in_changes_between_members_as_percent_of_their_mean_size": 25.4}, "RPBE against r²SCAN": {"on_each_member's_sign": {"agree": 4, "disagree": 0}, "on_each_pair's_order": {"agree": 6, "disagree": 0}, "mean_difference": -0.164, "mean_absolute_difference_as_percent_of_the_mean_size": 13.1, "mean_absolute_difference_in_changes_between_members_as_percent_of_their_mean_size": 3.5}}}, {"quantity": "the work of separation, in J/m²", "methods_and_checks": ["DFT at 0 K in the DFT code, on the lowest form that a search with potentials found, but for any that was set aside. r²SCAN relaxed it, and PBEsol and RPBE are single points, scaled to their own bulk volumes. The parted faces keep the boundary's repeat, with no larger reconstruction, and may keep part of the boundary. This sort missed its lab check, of clean boundaries in metals. The median of three of our higher-energy boundaries stood for a polycrystal. The energies were measured hot, and ours are at 0 K. Works of separation are unchecked."], "members": [{"member": "Al", "note": "With all its atoms free, the cleaved cell's thin grains or its second boundary changed, and r²SCAN's work of separation was 1.56 J/m². So the half of it around that boundary was held, which can leave the work a few per cent high.", "r²SCAN": 1.56, "PBEsol": 1.76, "RPBE": 1.31}, {"member": "Cu", "r²SCAN": 2.78, "PBEsol": 2.93, "RPBE": 1.93}, {"member": "Ir", "r²SCAN": 4.45, "PBEsol": 4.71, "RPBE": 3.58}, {"member": "Rh", "r²SCAN": 3.81, "PBEsol": 4.11, "RPBE": 2.96}], "agreement": {"margin": 0.04, "all methods": {"on_each_member's_sign": {"agree": 4, "disagree": 0}, "on_each_pair's_order": {"agree": 6, "disagree": 0}}, "PBEsol against r²SCAN": {"on_each_member's_sign": {"agree": 4, "disagree": 0}, "on_each_pair's_order": {"agree": 6, "disagree": 0}, "mean_difference": 0.228, "mean_absolute_difference_as_percent_of_the_mean_size": 7.2, "mean_absolute_difference_in_changes_between_members_as_percent_of_their_mean_size": 5.3}, "RPBE against r²SCAN": {"on_each_member's_sign": {"agree": 4, "disagree": 0}, "on_each_pair's_order": {"agree": 6, "disagree": 0}, "mean_difference": -0.705, "mean_absolute_difference_as_percent_of_the_mean_size": 22.4, "mean_absolute_difference_in_changes_between_members_as_percent_of_their_mean_size": 19.2}}}, {"quantity": "the excess volume, in Å³/Å²", "methods_and_checks": ["DFT at 0 K in the DFT code, on the lowest form that a search with potentials found, but for any that was set aside. r²SCAN relaxed it, and PBEsol and RPBE are single points, scaled to their own bulk volumes. The parted faces keep the boundary's repeat, with no larger reconstruction, and may keep part of the boundary. This sort missed its lab check, of clean boundaries in metals. The median of three of our higher-energy boundaries stood for a polycrystal. The energies were measured hot, and ours are at 0 K. Works of separation are unchecked."], "members": [{"member": "Al", "note": "With all its atoms free, the cleaved cell's thin grains or its second boundary changed, and r²SCAN's work of separation was 1.56 J/m². So the half of it around that boundary was held, which can leave the work a few per cent high.", "r²SCAN": 0.42}, {"member": "Cu", "r²SCAN": 0.3}, {"member": "Ir", "r²SCAN": 0.34}, {"member": "Rh", "r²SCAN": 0.28}]}]}